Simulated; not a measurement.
{"formula": "Ni2Ir", "space_group": "Cm", "property": "Bader charges", "method": {"name": "r²SCAN, with Bader's analysis of the density", "program": "our DFT code", "known_error": "In our tests on over 100 crystals, our DFT code's and VASP's mean charges of an element differed by 0.01 e in the median, and by about 0.3 e at most, in perchlorates, where our DFT code's match a calculation with all the electrons."}, "notes": ["Sites are numbered by element in the order of the structure's list, and are given only where an element's atoms differ by 0.05 e or more.", "A Bader charge is not an oxidation state: in a salt it's usually smaller, and in an alloy it also counts how the atoms share the space.", "Our own script averages the atoms' charges, and gives any maximum of the density on a bond between two like atoms of a non-metal or metalloid to those atoms.", "Electrons between the atoms, as in an electride, count as an atom's unless the density has a maximum there.", "The values leave out spin–orbit coupling.", "The remaining notes are on the crystal's structure and ground state.", "r²SCAN can give a metal moments that are too large, or that the real one lacks, and can choose the wrong order."], "structure": {"cell": {"a": 9.392, "b": 2.632, "c": 6.056, "beta": 104.7}, "sites": [["Ni", "2a", 0, 0, 0], ["Ni", "2a", 0.0542, 0, 0.6141], ["Ni", "2a", 0.3353, 0, 0.6705], ["Ni", "2a", 0.6674, 0, 0.3463], ["Ir", "2a", 0.3896, 0, 0.2846], ["Ir", "2a", 0.7194, 0, 0.9409]], "relaxed_in": "r²SCAN", "starting_structure": "a calculated one from the Alexandria database"}, "values": {"mean_charges_e": {"Ni": 0.19, "Ir": -0.37}, "charges_of_unlike_sites_e": {"Ni1": 0.22, "Ni2": 0.13, "Ni3": 0.19, "Ni4": 0.21}, "mean_basin_volumes_Å3": {"Ni": 10.4, "Ir": 15.4}}, "ground_state": {"method": "r²SCAN", "program": "our DFT code", "energy_above_hull_meV_per_atom": 61, "magnetic_order": "ferromagnetic"}, "notes_on_the_results": {"notes": ["The remaining notes are on the crystal's structure and ground state.", "Another structure of this formula, one from Alexandria in space group Cmcm, lies 14 meV per atom below the crystal."]}, "run_times": {"this_property": ["Our DFT code, r²SCAN single point with Bader charges (6 atoms, 1,152 k-points, spin-polarised): 93 s on 16 vCPUs (AMD EPYC)."]}}